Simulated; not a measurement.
{"formula": "Ni3Sn2", "space_group": "R-3m", "property": "Bader charges", "method": {"name": "r²SCAN, with Bader's analysis of the density", "program": "our DFT code", "known_error": "In our tests on over 100 crystals, our DFT code's and VASP's mean charges of an element differed by 0.01 e in the median, and by about 0.3 e at most, in perchlorates, where our DFT code's match a calculation with all the electrons."}, "notes": ["Sites are numbered by element in the order of the structure's list, and are given only where an element's atoms differ by 0.05 e or more.", "A Bader charge is not an oxidation state: in a salt it's usually smaller, and in an alloy it also counts how the atoms share the space.", "Our own script averages the atoms' charges, and gives any maximum of the density on a bond between two like atoms of a non-metal or metalloid to those atoms.", "Electrons between the atoms, as in an electride, count as an atom's unless the density has a maximum there.", "The values leave out spin–orbit coupling."], "caution": "The crystal's structure or ground state is in some doubt; see the notes after the results.", "values": {"mean_charges_e": {"Ni": -0.27, "Sn": 0.4}, "charges_of_unlike_sites_e": {"Sn1": 0.45, "Sn2": 0.35}, "mean_basin_volumes_Å3": {"Ni": 12.6, "Sn": 19.5}}, "structure": {"cell": {"a": 5.219, "c": 19.551}, "sites": [["Ni", "18h", 0.1608, 0.8392, 0.4415], ["Sn", "6c", 0, 0, 0.117], ["Sn", "6c", 0, 0, 0.33]], "relaxed_in": "r²SCAN", "starting_structure": "a guess, made by putting other elements into another crystal's structure, and relaxing or resizing it with learned potentials"}, "ground_state": {"method": "r²SCAN", "program": "our DFT code", "energy_above_hull_meV_per_atom": 30, "magnetic_order": "none"}, "notes_on_the_results": {"notes": ["The remaining notes are on the crystal's structure and ground state.", "The crystal lies 30 meV per atom above another structure of this formula, one from the Materials Project in space group Pnma."]}, "run_times": {"this_property": ["Our DFT code, r²SCAN single point with Bader charges (10 atoms, 675 k-points): 42 s on 4 vCPUs (Intel Xeon)."]}}